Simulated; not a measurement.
{"material": "an amorphous solid of 69.4% SiO₂, 10.8% B₂O₃, 3.1% BaO, 10.4% Na₂O, 6.3% K₂O by moles", "nominal_atomic_percent": {"B": 6.78, "Ba": 0.97, "K": 3.96, "Na": 6.56, "O": 59.96, "Si": 21.78}, "how_its_cells_were_made": "The learned potential PET-MAD-S 1.6 cooled 6 melts of about 101 atoms (starting temperature 4000 to 4500 K) at 110 to 120 K/ps, with its pressure corrected to DFT's, to 45% of their starting temperature, and then to 300 K in a few ps. VASP, in r²SCAN+rVV10 without spin, then relaxed each glass's atoms and volume at 0 K. Springs kept the hot anions from pairing. So fast a quench leaves more disorder than a real glass has, and the composition may really crystallise or unmix.", "caution": "Some of these results are doubtful; see the notes after them.", "cell": "Number 5 of 6. One cell's values scatter about the glass's.", "atoms_in_the_cell": {"B": 7, "Ba": 1, "K": 4, "Na": 7, "O": 61, "Si": 22}, "structure": {"method": "A learned potential's quench, last relaxed in r²SCAN+rVV10 by our DFT code.", "cubic_cell_side_angstrom": 11.866, "positions_angstrom": {"B": [[7.55, 7.82, 0.94], [6.83, 4.74, 10.35], [9.53, 3.52, 8.93], [7.22, 8.26, 5.67], [10.77, 5.9, 3.05], [1.32, 1.32, 0.66], [2.84, 2.08, 6.28]], "Ba": [[10.15, 4.48, 0.15]], "K": [[1.25, 3.48, 3.34], [8.01, 6.78, 8.23], [7.04, 11.09, 4.57], [9.68, 10.83, 7.6]], "Na": [[3.36, 1.81, 10.64], [11.37, 5.94, 8.97], [9.63, 7.49, 5.7], [7.84, 5.87, 3.68], [4.75, 3.49, 8.61], [0.06, 1.95, 9.45], [7.58, 2.04, 10.74]], "O": [[3.3, 10.6, 1.99], [1.47, 1.45, 1.89], [3.63, 8.81, 3.94], [3.88, 3.68, 2.63], [2.92, 3.78, 9.79], [10.03, 6.62, 3.76], [11.66, 1.0, 7.29], [1.24, 1.23, 11.26], [2.48, 10.66, 9.29], [9.54, 4.61, 8.32], [6.94, 11.43, 11.25], [0.33, 4.25, 10.43], [11.29, 7.98, 1.11], [11.5, 9.87, 3.04], [4.08, 7.15, 5.93], [11.15, 1.85, 4.75], [7.98, 9.21, 6.23], [0.6, 11.5, 5.02], [4.28, 8.22, 1.48], [10.19, 0.19, 11.68], [1.73, 1.92, 5.63], [3.81, 9.19, 7.58], [6.68, 6.98, 1.57], [2.12, 6.21, 10.69], [5.58, 1.37, 9.83], [10.5, 0.78, 2.36], [7.57, 4.27, 11.26], [11.22, 7.4, 7.33], [0.3, 10.37, 0.61], [11.17, 9.24, 5.52], [8.57, 1.71, 3.79], [5.0, 6.64, 3.48], [3.91, 2.28, 6.82], [10.27, 6.79, 10.73], [0.47, 9.85, 7.69], [7.43, 6.94, 5.64], [11.51, 5.18, 2.33], [3.68, 8.42, 10.09], [5.94, 10.89, 1.79], [6.03, 8.74, 4.92], [4.41, 1.03, 2.34], [8.5, 11.04, 1.52], [8.44, 1.79, 1.13], [4.5, 5.68, 0.99], [8.66, 4.1, 2.48], [1.72, 8.59, 2.1], [5.13, 10.58, 9.49], [9.99, 9.46, 11.26], [9.55, 2.47, 9.63], [1.7, 8.21, 6.13], [8.83, 7.47, 0.87], [4.39, 11.8, 11.73], [2.29, 4.24, 0.45], [6.42, 2.62, 2.69], [6.16, 5.16, 9.39], [9.93, 11.39, 4.57], [1.12, 8.49, 9.83], [4.76, 3.02, 0.53], [7.11, 9.01, 0.4], [2.63, 6.94, 8.22], [11.73, 10.9, 9.92]], "Si": [[3.82, 9.73, 9.12], [11.04, 10.7, 11.35], [9.41, 0.48, 1.2], [10.04, 1.03, 3.9], [2.4, 7.45, 9.77], [0.29, 1.05, 5.82], [7.14, 10.56, 0.75], [3.75, 4.26, 1.05], [3.06, 7.87, 6.95], [3.22, 9.05, 2.4], [5.51, 11.82, 10.49], [8.04, 2.68, 2.53], [5.09, 6.88, 1.87], [1.0, 9.99, 9.2], [0.28, 9.19, 1.73], [4.75, 7.81, 4.6], [0.21, 8.55, 6.72], [10.14, 7.9, 11.82], [11.32, 10.47, 4.51], [1.87, 4.54, 10.68], [4.47, 11.55, 1.47], [4.94, 2.52, 2.11]]}}, "density": {"method": "The volume that VASP's r²SCAN+rVV10 gave after the learned potential's quench.", "known_error": "It was 4% from the measured density (root mean square) in 45 oxide glasses and dense films.", "g_per_cm3": 2.11}, "thermal_conductivity": {"method": "Calculated by the harmonic theory of Allen and Feldman, in r²SCAN+rVV10 without spin, by our plane-wave PAW DFT code. That relaxed the cell's atoms again at its volume, to 0.003 eV/Å, and found its force constants by perturbation theory, at 500 eV and Γ. They were interpolated to 4×4×4 wavevectors, with the long-ranged forces of the Born charges. A mode's diffusivity sums its couplings to the others by the heat flux, and we gave that sum's delta function a Gaussian's standard deviation of 1.3 meV, which is four spacings of the lower half of the modes. The modes have Bose–Einstein statistics, and the structure is frozen at every temperature. Anharmonicity, the long free paths of sound waves, any electrons' heat and a film's interfaces are left out.", "known_error": "It usually reads low, and it failed its check on films. For about 55 bulk oxide glasses at room temperature, it gave a median 0.8 of the measured value, and 0.65 to 1.1 for eight in ten. About a quarter of those were measured as diffusivities, which we multiplied by our own heat capacities. For 19 oxide and nitride films the median was 0.8 too, but that range was 0.5 to 1.6, and it predicted the changes between one laboratory's films no better than assuming none. In–Zn and In–Ga–Zn oxides read 0.45 to 0.75, and no oxide of Hf or Zr could be checked. Other temperatures are nearly unchecked, and the cold values can be much lower still, as Si₃N₄'s was at 100 K.", "at_300_k_w_per_m_k": 0.531, "along_x_y_and_z_at_300_k_w_per_m_k": [0.624, 0.477, 0.492], "by_temperature_w_per_m_k": {"100 K": 0.317, "150 K": 0.403, "200 K": 0.46, "250 K": 0.501, "300 K": 0.531, "400 K": 0.574, "500 K": 0.602, "600 K": 0.62}}, "dielectric_response": {"method": "Perturbation theory in r²SCAN+rVV10 by our DFT code, on a shifted 2×2×2 mesh, with the ions' part from the harmonic modes at Γ. One soft mode can dominate that part in a cell.", "known_error": "These weren't themselves checked against measurements. In 356 oxide cells both constants were a median 2% above those of a method in VASP, whose static constant erred by about 25% against measured oxides. That one was 1.6 to 1.8 times too high for five of nine films with much La or Zr, and only 0.4 to 0.6 of the four highest measured constants, those of Nb₂O₅, SrTa₂O₆, LaLuO₃ and a bismuth borate.", "electronic_dielectric_constant": 2.07, "static_dielectric_constant": 4.89, "mean_born_charges_e": {"B": 1.5, "Ba": 2.46, "K": 1.16, "Na": 1.04, "O": -1.48, "Si": 2.98}}, "notes_on_the_results": {"caution": ["In this cell, as last relaxed in r²SCAN+rVV10 by our DFT code, boron has only two neighbours within 2 Å at 5 of 7 sites. The learned potential's fast quench often leaves such atoms, which a real glass needn't have. In r²SCAN+rVV10, cells with them typically have a harmonic mode at 1,800 to 2,100 cm⁻¹, which cells without them lack."]}, "run_times": ["r²SCAN+rVV10 relaxation, perturbation theory with a field and Allen–Feldman sums in our DFT code (102 atoms): 567 s on 16 vCPUs (AMD EPYC)."]}